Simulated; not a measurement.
{"formula": "K3OI", "space_group": "Pm-3m", "property": "band gap", "method": {"name": "HSE06, without phonons or spin–orbit coupling, but for the values that name the coupling", "program": "dft", "known_error": "In our tests on 150 semiconductors to which it gave 1 to 4 eV, HSE06 missed the measured gap by 0.3 eV on average, and was up to about 1 eV too narrow in ionic ones."}, "notes": ["The change that spin–orbit coupling makes to the gap is from HSE06 made self-consistent with it."], "caution": "The crystal's structure or ground state is in some doubt; see the notes after the results.", "structure": {"cell": {"a": 5.25}, "sites": [["K", "3c", 0, 0.5, 0.5], ["O", "1b", 0.5, 0.5, 0.5], ["I", "1a", 0, 0, 0]], "relaxed_in": "r²SCAN+rVV10", "starting_structure": "a measured one from the Crystallography Open Database"}, "values": {"band_gap_eV": 2.37, "gap_type": "direct", "valence_top_at": "Γ", "conduction_bottom_at": "Γ", "least_direct_gap_eV": 2.37, "band_gap_with_spin_orbit_eV": 2.36, "least_direct_gap_with_spin_orbit_eV": 2.36}, "ground_state": {"method": "r²SCAN+rVV10", "program": "dft", "energy_above_hull_meV_per_atom": 0, "band_gap_eV": 1.58, "band_gap_with_spin_orbit_eV": 1.58, "magnetic_order": "none"}, "notes_on_the_results": {"notes": ["The remaining notes are on the crystal's structure and ground state.", "Learned potentials relaxed some other structures of this formula and put them higher, and DFT didn't calculate them, so one may still be lower."]}, "run_times": {"this_property": ["HSE06 single point with band energies (5 atoms, 54 k-points, bands at 2 k-points): 9 s on 16 vCPUs (AMD EPYC).", "HSE06 single point (5 atoms, 32 k-points): 6 s on 16 vCPUs (AMD EPYC).", "HSE06+SOC single point (5 atoms, 32 k-points): 16 s on 16 vCPUs (AMD EPYC).", "Together these used 8.3 vCPU-minutes."]}}